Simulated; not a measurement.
{"formula": "Ba4PdAu2", "space_group": "C2/m", "property": "electric field gradients and quadrupole couplings", "method": {"name": "r²SCAN", "program": "our DFT code", "known_error": "These runs use's own PAW data, which differ from the ground state's."}, "notes": ["The gradients are for atoms at rest. Vzz is the tensor's principal value of largest size. A coupling is the size of eQVzz/h, for the isotope's tabulated quadrupole moment Q (Stone, IAEA, INDC(NDS)-0833, 2021). A site's number counts its element's sites in the structure's order.", "Spin–orbit coupling is left out, which can move the gradients at and beside Au. In our tests it moved some heavy elements' by next to nothing, and Bi's in Bi₂Se₃ by over half."], "caution": "Some of these results are doubtful; see the notes after them.", "structure": {"cell": {"a": 17.163, "b": 4.687, "c": 8.069, "beta": 118.1}, "sites": [["Ba", "4i", 0.1254, 0, 0.4466], ["Ba", "4i", 0.3768, 0, 0.0318], ["Pd", "2a", 0, 0, 0], ["Au", "4i", 0.2566, 0, 0.2576]], "relaxed_in": "r²SCAN", "starting_structure": "a calculated one from the Alexandria database"}, "values": {"sites": {"Ba1": {"Vzz_1e21_V_per_m2": -5.41, "asymmetry": 0.15, "isotope": "137Ba", "quadrupole_coupling_size_MHz": 30.9, "highest_NQR_line_MHz": 15.5}, "Ba2": {"Vzz_1e21_V_per_m2": 5.26, "asymmetry": 0.11, "isotope": "137Ba", "quadrupole_coupling_size_MHz": 30.0, "highest_NQR_line_MHz": 15.0}, "Pd": {"Vzz_1e21_V_per_m2": -2.15, "asymmetry": 0.19, "isotope": "105Pd", "quadrupole_coupling_size_MHz": 34.3, "highest_NQR_line_MHz": 10.2}, "Au": {"Vzz_1e21_V_per_m2": 0.36, "asymmetry": 0.88, "Vzz_axis": "at 90° to its shortest bond (to Ba)", "isotope": "197Au", "quadrupole_coupling_size_MHz": 4.77, "highest_NQR_line_MHz": 2.67}}}, "ground_state": {"method": "r²SCAN", "program": "our DFT code", "energy_above_hull_meV_per_atom": 44, "magnetic_order": "none"}, "notes_on_the_results": {"notes": ["At Au, a coarser mesh of k-points changes the gradient by 14%.", "By Löwdin's projections in our DFT code, Au's d orbitals hold 9.72 electrons, and dxy + dx²−y² − (dxz + dyz)/2 − dz² is 0.00, with z along the axis of Vzz. These counts move charge from anions to cations, so they compare only between sites with like neighbours, and to about 0.03 electron. A positive imbalance makes Vzz more positive, but uneven p orbitals, which aren't counted, often outweigh it.", "The gradient at Pd is what is left of large parts that cancel. In our repeats of gradients over 0.3 × 10²¹ V/m² that passed our other checks, our DFT code's and VASP's sizes differed by over a quarter at 3 of 36 sites of Pd.", "The gradient at Au is less sure than the known error says. Those of linear gold(I) were 11 to 38% too small, and those of square-planar gold(III) up to 1.9 mm/s off, most of all where the measured one is near zero.", "At Ba1, Ba2 and Pd, a coarser mesh of k-points may change the gradient by up to a quarter, or by 0.04 × 10²¹ V/m² where it is small.", "Where the asymmetry is near 1, Vzz's sign and axis say little."]}, "run_times": {"this_property": ["Our DFT code, r²SCAN single point with electric field gradients (7 atoms, 1,500 k-points): 73 s on 16 vCPUs (Intel Xeon).", "Our DFT code, r²SCAN single point with electric field gradients on a coarser k-mesh as a check (7 atoms, 768 k-points): 2.0 min on 4 vCPUs (Intel Xeon).", "Our DFT code, r²SCAN single point (7 atoms, 324 k-points): 31 s on 16 vCPUs (Intel Xeon).", "Together these used 36 vCPU-minutes."]}}